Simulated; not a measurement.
{"formula": "NaBeCrS3", "space_group": "Cmcm", "property": "refractive index and optical absorption", "method": {"name": "r²SCAN by independent particles, moved to HSE06's gap, without excitons, local fields, phonons or spin–orbit coupling", "program": "dft", "known_error": "We have no test on magnets, and in our tests on 54 other crystals with direct gaps over 1.2 eV, it missed the refractive index measured below the gap by 3% on average."}, "notes": ["In a magnet one shift for all transitions is crude, and those within an ion's own shell, which colour many such crystals, are missing.", "HSE06 can open a false gap in a magnetic chalcogenide, pnictide or intermetallic compound of V, Cr, Fe, Co or Ni that is really a metal, or make a real gap far too wide: in one of our tests three times the measured one.", "The onsets share the error of HSE06's gap. In our tests on 44 magnetic insulators of 3d metals, HSE06 missed the measured gap, mostly an edge of absorption, by 0.7 eV on average, and was usually too wide.", "Coordinates of k are in the reciprocal axes of the conventional cell.", "The remaining notes are on the crystal's structure and ground state.", "r²SCAN can choose the wrong magnetic order, or give one to a crystal that really has none."], "caution": "The crystal's structure or ground state is in some doubt; see the notes after the results.", "values": {"refractive_index_at_long_wavelengths": 2.48, "electronic_permittivity": 6.13, "refractive_index_at_589_nm": 2.79, "refractive_index_at_589_nm_by_polarisation": {"along a": 2.84, "along b": 2.47, "along c": 3.02}, "birefringence_at_long_wavelengths": 0.264, "birefringence_at_589_nm": 0.558, "abbe_number": null, "onset_of_direct_absorption_at_1_per_μm_eV": 2.42, "onset_above_band_gap_eV": 0.1, "onset_of_direct_absorption_at_10_per_μm_eV": 2.48, "direct_absorption_at_589_nm_per_μm": 0, "efficiency_of_an_ideal_solar_cell_0.5_μm_thick_by_direct_absorption_percent": 13.4}, "structure": {"cell": {"a": 3.516, "b": 12.792, "c": 9.321}, "sites": [["Na", "4c", 0, 0.2532, 0.25], ["Be", "4c", 0, 0.5332, 0.25], ["Cr", "4a", 0, 0, 0], ["S", "4c", 0, 0.9341, 0.25], ["S", "8f", 0, 0.3793, 0.5638]], "relaxed_in": "r²SCAN", "starting_structure": "a calculated one from the Open Quantum Materials Database"}, "ground_state": {"method": "r²SCAN", "program": "dft", "energy_above_hull_meV_per_atom": 73, "magnetic_order": "antiferromagnetic"}, "notes_on_the_results": {"notes": ["Every transition is moved up by 0.70 eV, which makes the least direct gap 2.42 eV, as in HSE06. The band gap in HSE06 is 2.33 eV, and without phonons nothing is absorbed between the two.", "The transition across r²SCAN's least direct gap, at the zone-boundary point k = (0, 1, 0), is allowed: its Kane energy 2|p|²/m is 1.24 eV, as a mean over polarisations (0.00 along a, 0.08 along b and 3.6 along c).", "The polarisations' onsets lie close together: their spread, from where one reaches 1 per μm to where all do, is 0.06 eV.", "Up to 9 eV, the mean ε₂, smoothed by 0.1 eV, has peaks of 4.1 at 2.6 eV, 4.6 at 4.0 eV, 6.1 at 5.3 eV and 4.7 at 7.2 eV.", "The mean index rises by 0.4940 from 656 to 486 nm, for an Abbe number of 3.6, which doesn't count, since the crystal absorbs at or near those wavelengths.", "Sunlight (AM1.5G) offers 8.5 mA/cm² above the band gap of 2.33 eV, of which a film 500 nm thick on a mirror, with no reflection at its front, absorbs 7.2 by direct transitions. With only the radiative loss of a perfect absorber with that gap, a film's efficiency would be 13.4%.", "The remaining notes are on the crystal's structure and ground state.", "Without a U, the gap in r²SCAN of a compound with moments on an open d shell can be several times too narrow."]}, "run_times": {"this_property": ["HSE06 single point with band energies (12 atoms, 48 k-points, bands at 4 k-points, spin-polarised): 35 s on 16 vCPUs (Intel Xeon).", "r²SCAN single point with independent-particle optics (12 atoms, 180 k-points, 90-point k-mesh for the optics, 96 bands, k·p interpolation between the k-points, spin-polarised): 39 s on 16 vCPUs (Intel Xeon).", "r²SCAN single point with independent-particle optics (12 atoms, 180 k-points, 1 k-point for the optics, 29 empty bands, spin-polarised): 38 s on 16 vCPUs (Intel Xeon).", "Together these used 30 vCPU-minutes."]}}